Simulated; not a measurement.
{"formula": "Ga4As3P", "space_group": "P-43m", "property": "surface energy and band edges", "of": {"face": "(1 0 0)", "termination": "half a plane of As, with 2 Ga at 1.43 Å beneath it as cut"}, "method": {"name": "r²SCAN on a slab, with HSE06 for the band edges that are marked so", "program": "dft", "known_error": "In our tests on ten faces, ionisation energies were on average 0.4 eV off in HSE06 and 0.8 in r²SCAN, and up to 1.1 and 1.7 too low (MgO), and seven faces' affinities 0.3 and 0.4 eV off on average, and up to 0.9 and 1.2; the surface energy is untested."}, "notes": ["The cut leaves half of one plane on each side, and a face that ends in a whole plane can have very different values.", "The cut breaks 12.7 Ga–As (2.44 Å) bonds per nm², for the two new faces together.", "The slab is bare and stoichiometric. A learned potential (PET-OMat) chose its cut and starting positions, from which r²SCAN relaxed it, with its middle held. A reconstruction may have been missed.", "The remaining notes are on the crystal's structure and ground state.", "The gap in r²SCAN is typically 20 to 30% too narrow, by our tests."], "values": {"surface_energy_J_per_m2": 1.09, "ionisation_energy_eV": 5.27, "electron_affinity_eV": 3.99, "ionisation_energy_hse06_eV": 5.45, "electron_affinity_hse06_eV": 3.77, "gap_at_face_eV": 1.28, "tensile_surface_stress_averaged_over_directions_N_per_m": 0.9, "outer_atoms_move_out_from_slab_middle_A": {"As": 0.06}}, "structure": {"cell": {"a": 5.611}, "sites": [["Ga", "4e", 0.2457, 0.2457, 0.2457], ["As", "3c", 0, 0.5, 0.5], ["P", "1a", 0, 0, 0]], "relaxed_in": "r²SCAN", "starting_structure": "an ordered model of a disordered alloy, made by putting other elements into a structure from the Materials Project or the Crystallography Open Database and relaxing it with the learned potential PET-OMat", "slab": {"atoms": 64, "thickness_A": 22.4, "surface_cell": {"a": 5.61, "b": 11.22, "gamma": 90.0}}}, "ground_state": {"method": "r²SCAN", "program": "dft", "energy_above_hull_meV_per_atom": 5, "magnetic_order": "none"}, "notes_on_the_results": {"notes": ["Relaxing forms new As–As bonds of 2.52 Å.", "Another cut of this face gives 1.03 J/m², as the mean of its two sides."]}, "run_times": {"this_property": ["The learned potential PET-OMat, first guess at the structure, which DFT may not use (8 atoms): 9 s on 4 vCPUs (Intel Xeon).", "The learned potential PET-OMat, screening and relaxations of candidate slabs, 3 runs (at most 128 atoms): from 71 s (1 face) to 2.3 min (9 faces) on 16 vCPUs, summing to 4.8 min.", "r²SCAN single point, 21 runs: from 16 s (48 atoms, 6 k-points, cell with vacuum) to 4.0 min (56 atoms, 50 k-points, cell with vacuum) on 16 vCPUs, summing to 25 min.", "r²SCAN single point, 7 runs: from 8 s (8 atoms, 80 k-points) to 86 s (8 atoms, 1,300 k-points) on 4 vCPUs (AMD EPYC), summing to 3.3 min.", "r²SCAN relaxation in a fixed cell, 10 runs (cell with vacuum): from 18 s (24 atoms, 9 k-points, 4 steps) to 2.6 min (112 atoms, 4 k-points, 6 steps) on 16 vCPUs (AMD EPYC), summing to 10 min.", "r²SCAN single point with band energies, 5 runs (cell with vacuum): from 67 s (40 atoms, 12 k-points, bands at 22 k-points) to 5.4 min (112 atoms, 9 k-points, bands at 12 k-points) on 16 vCPUs (AMD EPYC), summing to 12 min.", "r²SCAN single point with band energies, 2 runs (8 atoms, bands at 1 k-point): 5 s (54 k-points) and 6 s (5×5×5 k-mesh) on 4 vCPUs (AMD EPYC).", "HSE06 single point with band energies (8 atoms, 5×5×5 k-mesh, bands at 2 k-points): 26 s on 16 vCPUs (AMD EPYC).", "HSE06 single point, 4 runs (cell with vacuum): from 4.2 min (24 atoms, 6 k-points) to 75 min (48 atoms, 6 k-points) on 16 vCPUs, summing to 2.1 h.", "HSE06 single point (80 atoms, 4 k-points, cell with vacuum): 59 min on 32 vCPUs (AMD EPYC).", "Together these used 79 vCPU-hours.", "These runs were for 6 cuts of its faces together."]}}